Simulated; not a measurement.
{"formula": "LiBr·H2O", "space_group": "Cmcm", "property": "Seebeck coefficient against doping and temperature", "of": {"carriers": "electrons"}, "method": {"name": "Boltzmann equation at a constant relaxation time, on HSE06's bands with spin–orbit coupling, as our own script fitted them to its levels and r²SCAN's", "program": "The DFT code and BoltzTraP2 26.3.1", "known_error": "In our only tests with gaps over 1 eV in r²SCAN, on three oxides and TiCoSb, whose gaps reach 2.2 eV, it fell short of all 14 measured coefficients, typically by a third."}, "notes": ["BoltzTraP2 interpolated the bands from 204 k-points that symmetry leaves distinct, and misses further points near the edges by about 1 meV.", "Each mass is that of one parabolic band with as many electrons and the same conductivity or Seebeck coefficient.", "The values without an axis are for grains of all orientations side by side.", "While one sign of carrier conducts, the coefficient depends on how the relaxation time changes with energy, and not on its length. The second set of values has scattering in proportion to the density of states, which in doped crystals missed measurements by more, nearly always falling short, and sometimes had the wrong sign.", "The highest power factor is sought among the dopings of 10¹⁷ to 10²¹ per cm³ that give the coefficient the carriers' own sign, and leave the Fermi level within 0.5 eV of the gap.", "Doping only moves the Fermi level in the static crystal's bands, which is crude at 10²¹ per cm³. Phonon drag and polarons are left out, and whether the crystal can be so doped or so heated isn't calculated.", "The remaining notes are on the crystal's structure and ground state.", "The gap in r²SCAN is typically 20 to 30% too narrow, by our tests."], "caution": "Some of these results are doubtful; see the notes after them.", "values": {"net_doping_per_cm3": [1e+18, 1e+19, 1e+20, 1e+21], "seebeck_coefficient_microvolt_per_K": {"300 K": [-372, -185, -55, null], "600 K": [-462, -268, -103, null], "900 K": [-516, -320, -142, null]}, "seebeck_coefficient_with_scattering_by_density_of_states_microvolt_per_K": {"300 K": [-323, -144, -34, null], "600 K": [-413, -221, -69, null], "900 K": [-465, -270, -100, null]}, "seebeck_coefficient_by_axis_microvolt_per_K": {"a": {"300 K": [-373, -185, -55, null], "600 K": [-463, -268, -103, null], "900 K": [-517, -321, -143, null]}, "b": {"300 K": [-372, -185, -55, null], "600 K": [-462, -268, -103, null], "900 K": [-516, -320, -141, null]}, "c": {"300 K": [-372, -184, -55, null], "600 K": [-462, -268, -103, null], "900 K": [-516, -320, -141, null]}}, "conductivity_over_relaxation_time_1e18_per_ohm_m_s": {"300 K": [0.071, 0.71, 6.7, null], "600 K": [0.069, 0.69, 6.6, null], "900 K": [0.067, 0.67, 6.4, null]}, "conductivity_over_relaxation_time_by_axis_1e18_per_ohm_m_s": {"a": {"300 K": [0.061, 0.61, 5.8, null], "600 K": [0.06, 0.59, 5.7, null], "900 K": [0.058, 0.58, 5.6, null]}, "b": {"300 K": [0.078, 0.77, 7.3, null], "600 K": [0.075, 0.75, 7.1, null], "900 K": [0.073, 0.73, 7.0, null]}, "c": {"300 K": [0.075, 0.74, 7.0, null], "600 K": [0.073, 0.72, 6.9, null], "900 K": [0.07, 0.7, 6.7, null]}}, "fermi_level_above_the_conduction_band_bottom_eV": {"300 K": [-0.04, 0.03, 0.19, null], "600 K": [-0.15, -0.02, 0.18, null], "900 K": [-0.27, -0.09, 0.16, null]}, "conductivity_mass_in_electron_masses": {"300 K": [0.39, 0.4, 0.42, null], "600 K": [0.41, 0.41, 0.43, null], "900 K": [0.42, 0.42, 0.44, null]}, "seebeck_mass_in_electron_masses": {"300 K": [0.39, 0.39, 0.4, null], "600 K": [0.39, 0.39, 0.4, null], "900 K": [0.4, 0.4, 0.4, null]}, "highest_power_factor_over_relaxation_time_1e10_W_per_m_K2_s": {"300 K": 2.6, "600 K": 7.2, "900 K": 13}, "doping_at_that_power_factor_per_cm3": {"300 K": 2e+19, "600 K": 6e+19, "900 K": 1e+20}, "seebeck_coefficient_at_that_power_factor_microvolt_per_K": {"300 K": -131, "600 K": -130, "900 K": -134}, "gap_of_these_bands_eV": 5.7}, "structure": {"cell": {"a": 8.062, "b": 7.97, "c": 7.898}, "sites": [["Li", "4a", 0, 0, 0], ["Li", "4c", 0, 0.3068, 0.25], ["O", "8f", 0, 0.2573, -0.0013], ["H", "16h", 0.0946, 0.3056, 0.5614], ["Br", "8g", 0.2432, 0.0258, 0.25]], "relaxed_in": "r²SCAN", "starting_structure": "a measured one from the Crystallography Open Database"}, "ground_state": {"method": "r²SCAN", "program": "dft", "energy_above_hull_meV_per_atom": 0, "magnetic_order": "none"}, "notes_on_the_results": {"notes": ["The bands are r²SCAN's, corrected by a fit to HSE06's own levels at 43 k-points. Near the edges the fit misses a point that is left out of it by about 2 meV, on average.", "The bands have a gap of 5.70 eV, against a gap of 5.10 eV in r²SCAN with spin–orbit coupling.", "Within 0.3 eV of their bottom, the conduction bands have minima at Γ (one valley).", "A null Seebeck coefficient at one doping is where the Fermi level would lie over 0.5 eV beyond the gap, which wasn't calculated."]}, "run_times": {"this_property": ["r²SCAN+SOC single point with band energies, 5 runs (20 atoms, 32 k-points): from 8 s (bands at 12 k-points) to 32 s (bands at 146 k-points) on 16 vCPUs (AMD EPYC), summing to 79 s.", "Gaussian-process model of a hybrid's correction to the bands, 3 runs: 2 s each on 4 vCPUs (AMD EPYC), summing to 6 s.", "HSE06+SOC single point with band energies, 2 runs (20 atoms, 32 k-points, light settings): 93 s (bands at 18 k-points) and 1.8 min (bands at 13 k-points) on 16 vCPUs (AMD EPYC).", "BoltzTraP2, band interpolation and Boltzmann transport (20 atoms, 10 bands, 204 irreducible k-points): 5 s on 4 vCPUs (AMD EPYC).", "BoltzTraP2, band interpolation and search for valleys (20 atoms, 10 bands, 204 irreducible k-points): 3 s on 4 vCPUs (AMD EPYC).", "Together these used 75 vCPU-minutes."]}}